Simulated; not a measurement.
{"formula": "LiMnAs2O7", "space_group": "P1", "property": "magnetic ordering temperature, exchange couplings and magnons", "method": {"name": "r²SCAN+U (U = 1.7 eV on Mn) fit to collinear orders' energies, with a classical Monte Carlo", "program": "The DFT code and UppASD 6.0.2", "known_error": "On oxides and fluorides with a U it was mostly too low, and came within a quarter of the measured ordering temperature for 7 of 9 in our first test but only 1 of 11 in a second, where it gave 0.1 to 2 times the measured one, and it was far too high for a ferromagnetic iodide."}, "notes": ["These values belong to the calculated collinear order, which may well not be the real one, and another order would have others.", "The couplings are from the energies of collinear orders, with the relaxed crystal held. 14 runs were made, in cells of up to 22 atoms. The k-meshes have 36 to 48 points.", "They are fitted to E = −Σ J e·e over pairs of unit vectors, so a positive J favours parallel spins. There are 7 couplings, out to 7.3 Å, which take in those of longer bonds. They have as many terms as there are energies, so nothing tests the fit.", "The model leaves out anisotropy, which can hold a collinear order against a small gain.", "The Curie–Weiss temperature is much rougher than an ordering temperature, and can have the wrong sign where couplings compete.", "A coupling's neighbours are the number of such pairs that an atom of its first site has, on average.", "With the same couplings, quantum spins S would have mean-field and Curie–Weiss temperatures (S + 1)/S times as large as these classical ones.", "With a U the couplings and magnons may still be too strong. Classical spins order too low, which can hide that in the temperature.", "The remaining notes are on the crystal's structure and ground state.", "In our tests on oxides, the gap in r²SCAN with a U missed measured ones by 0.5 eV on average, and was about as often too wide as too narrow.", "r²SCAN+U can choose the wrong magnetic order, or give one to a crystal that really has none."], "caution": "Some of these results are doubtful; see the notes after them.", "values": {"neel_temperature_K": null, "mean_field_temperature_K": null, "curie_weiss_temperature_K": -14, "model_keeps_the_order": false, "magnon_bandwidth_meV": null, "mean_spins_with_what_they_induce_μB": {"Mn": 4.0}, "chief_couplings": [{"pair": "Mn–Mn", "distance_Å": 4.73, "neighbours": 2, "spins": "parallel", "J_meV": -0.23}, {"pair": "Mn–Mn", "distance_Å": 5.2, "neighbours": 2, "spins": "parallel", "J_meV": -0.16}, {"pair": "Mn–Mn", "distance_Å": 5.47, "neighbours": 2, "spins": "opposed", "J_meV": -0.81}, {"pair": "Mn–Mn", "distance_Å": 6.4, "neighbours": 2, "spins": "parallel", "J_meV": 1.22}, {"pair": "Mn–Mn", "distance_Å": 6.59, "neighbours": 2, "spins": "opposed", "J_meV": 0.08}, {"pair": "Mn–Mn", "distance_Å": 6.9, "neighbours": 2, "spins": "opposed", "J_meV": -2.09}, {"pair": "Mn–Mn", "distance_Å": 7.25, "neighbours": 2, "spins": "opposed", "J_meV": 0.18}]}, "structure": {"cell": {"a": 4.731, "b": 5.205, "c": 5.475, "alpha": 103.83, "beta": 95.24, "gamma": 99.9}, "sites": [["Li", "1a", 0, 0, 0], ["Mn", "1a", 0.0242, 0.3341, 0.5841], ["As", "1a", 0.4382, 0.8825, 0.4538], ["As", "1a", 0.625, 0.436, 0.0152], ["O", "1a", 0.2094, 0.0641, 0.3595], ["O", "1a", 0.3069, 0.6413, 0.5863], ["O", "1a", 0.3055, 0.2428, 0.8767], ["O", "1a", 0.548, 0.7498, 0.1644], ["O", "1a", 0.7524, 0.0463, 0.6428], ["O", "1a", 0.8036, 0.307, 0.2157], ["O", "1a", 0.8525, 0.5695, 0.832]], "relaxed_in": "r²SCAN+U (U = 1.7 eV on Mn)", "starting_structure": "a calculated one from the Alexandria database"}, "ground_state": {"method": "r²SCAN+U", "program": "dft", "energy_above_hull_meV_per_atom": 14, "magnetic_order": "antiferromagnetic"}, "notes_on_the_results": {"notes": ["All of one atom's couplings add up to: Mn +6.94 meV. In such a sum each counts as positive where it favours this order. In the model, parallel spins lie 5.3 meV per spin above this order, with the structure held.", "Cooled in UppASD, the model ends in a spiral or canted state, 0.10 meV per spin below this order. That gain is 2.7% of the cooled state's energy. In that state the Mn–Mn pairs at 5.20 Å that are parallel in this order have a mean cosine of +0.12, and the Mn–Mn pairs at 5.47 Å that are opposed in this order have a mean cosine of −0.66.", "In a classical Monte Carlo (UppASD) the cooled state orders at 16 K, against 27 K in mean field. Since that state isn't the collinear order that was calculated, neither of its temperatures is given as a value."]}, "run_times": {"this_property": ["r²SCAN+U single point, 14 runs (22 atoms, spin-polarised): from 10 s (40 k-points) to 51 s (48 k-points) on 16 vCPUs (Intel Xeon), summing to 4.9 min.", "UppASD, classical Heisenberg Monte Carlo temperature scan with the model's ground state (2 spins and 14 couplings per cell, supercells of some thousands of spins): 33 s on 16 vCPUs (AMD EPYC).", "Together these used 88 vCPU-minutes."]}}